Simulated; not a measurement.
{"property": "core-level binding energies and their shifts (XPS)", "surface": "bare Cu(111)", "species": "ZrCp(NMe2)3 ((cyclopentadienyl)tris(dimethylamido)zirconium), adsorbed whole. 3 of its N are each bonded to 1 Cu of the surface.", "structure_from": "r²SCAN+rVV10 in our DFT code relaxed it, after a search with a learned potential. It's the lowest structure found in which the adsorbate stays whole, and its reactions, which may lead lower, weren't searched for. In that functional it lies at -1.74 eV from the clean slab and the free adsorbate.", "series": ["Core levels after adsorption of compounds of Zr on bare Cu(111), changing the ligands", "Core levels after adsorption of the compounds MCp(NMe2)3 on bare Cu(111), changing the central atom M", "Core levels after adsorption of ZrCp(NMe2)3 on the close-packed faces of bare metals, changing the metal", "Core levels after adsorption of ZrCp(NMe2)3 on the metals, nitrides and oxides that meet in selective deposition, changing the surface"], "slab": "The slab was cut from the bulk crystal, with 4 atomic layers. The lowest 2 are held at the bulk's places. Its pattern was then repeated in a wider cell. Here its cell has 108 Cu, Zr, 11 C, 23 H and 3 N in all, on 1.48 nm², which makes 0.67 of the added species per nm².", "definition": "A binding energy is the energy that takes one electron out of that atom's core shell, with the other electrons relaxed and the nuclei held, as in the main line of an X-ray photoelectron spectrum (XPS). It counts from the Fermi level. For a shift from a gas, the clean face's work function is added. A shift is this line less the other, so that a positive one is a higher binding energy. Its initial-state part is the change in the depth of the shell's Kohn–Sham level without a hole, and its final-state part is the rest, which is negative where the hole is better screened. Satellites, multiplets and vibrations are left out.", "method": "Plane-wave PAW DFT in VASP 6.6.1, in r²SCAN, RPBE and PBEsol, all on that one structure, with a cutoff of 450 eV, real-space projectors, Gaussian smearing of 0.15 eV, a shifted 3×3 mesh, and the Coulomb kernel cut off across the vacuum. The PAW files are Cu, Zr_sv, C, H and N_GW. Each energy is the difference of two self-consistent total energies, with and without the hole (ΔSCF). The hole is spherical and has no spin, and the rest of the core is frozen. The runs have no spin. The electron goes to the Fermi level. Our own classical correction, for a charge and its mirror image with the calculated dipole, takes out the repulsion of the hole's periodic images. Charges are Bader's, from critic2, and count the hole's own. They're only a rough guide to a shift, since a hole makes its atom's basin swell, and the border between two atoms of one element moves easily. So a species' gain of Bader electrons overstates what the hole draws from the slab, most of all where its atom is bonded to the surface. A bond here is a distance within about 0.4 Å of the sum of two covalent radii.", "scale": "The calculation gives only differences, so each functional is made to match one measured line of each element, which no shift depends on: Zr 3d5/2 at 178.8 eV from the Fermi level in zirconium (as given by the X-Ray Data Booklet); N 1s at 405.52 eV in NH3 gas (as given by Jana and Herbert, 2023); C 1s at 290.84 eV in CH4 gas (as given by Wang and Chong, 2025); Cu 2p3/2 at 932.7 eV from the Fermi level in copper (as given by the X-Ray Data Booklet).", "known_errors": "Our lab check was on faces of metals, clean and with atoms or small molecules. r²SCAN missed 19 measured shifts of the substrate's own top atoms by 0.07 eV on average, or 20% of their mean size (RPBE by 0.06 eV and PBEsol by 0.06 eV), and by 0.1 at most, and had the right sign in 15 of the 15 of 0.2 eV or more. It missed 34 binding energies by 0.20 eV on average, or 0.05% (RPBE by 0.26 eV and PBEsol by 0.27 eV), and by 0.7 at most. In a change of those from one species or surface to another it missed by 0.29 eV, or 23% of the changes' mean size. That met our own marks. It had no case like this one, with such a species on this sort of substrate, so these values' errors may be larger. A transition metal's own line in a compound is less sure: r²SCAN missed 6 measured shifts of Ti, Cr, Fe and Co between gases by 0.45 eV on average, or 18% (HSE06 by 0.30 eV). The scale of Zr is set in a metallic crystal, and carries over to other materials less well. On such scales r²SCAN's binding energies of gases were off from measurements by -0.1 to +0.1 eV for Sn, -1.2 to -0.3 eV for Ti, -1.1 to -0.3 eV for Cr, +0.3 to +0.4 eV for Fe and +0.2 to +0.9 eV for Co (at most 0.3%), and no other element was tested. A distance between such a line and another element's has that error too, and shifts between like compounds should be surer. On the molecules by which we chose the PAW files, r²SCAN's shifts differed on average from those of all-electron PySCF, whose whole core relaxes, by 0.05 eV for Zr (2%; 4 molecules; 0.05 eV in the final-state part alone), 0.04 eV for N (1%; 8 molecules; 0.02 eV in the final-state part alone), 0.05 eV for C (1%; 10 molecules; 0.03 eV in the final-state part alone) and 0.09 eV for Cu (16%; 3 molecules; 0.10 eV in the final-state part alone). In tests on Al, Cu or Ru, a line moved by 0.02 eV on average and 0.07 at most with the holes twice as far apart, at the same coverage (6 holes, in PBEsol); by 0.01 eV on average and 0.02 at most with a finer k-mesh (6 holes, in PBEsol); by 0.04 eV on average and 0.14 at most with a cutoff of 600 eV and exact projectors (6 holes, in r²SCAN). At the top of a tall species the holes' distance moved one by 0.11 eV. No thicker slab of a metal was tested. No shift of a surface species from a free molecule was checked against measurements, and such a one also has the error of the face's vacuum level. The lines are for this coverage, and include the field of the species in the other cells. In three PBEsol tests outside metals, a quarter of the coverage moved a line by 0.14 to 0.37 eV, or 14 to 27% of the species' change to the vacuum level. A line also depends on its structure: bonds 0.02 Å shorter moved one molecule's Hf 4f by 0.22 eV.", "substrate": {"about": "Its own lines are of a hole in a supercell of 64 atoms of the bulk crystal, at the slab's calculated lattice. The scales' crystals have lattices of their own, so even a pure metal's line can differ a little from the one that sets its scale.", "binding_energy_eV": {"Cu 2p3/2": {"r²SCAN": 932.8, "RPBE": 932.81, "PBEsol": 932.81}}, "clean_face's_work_function_eV": {"r²SCAN": 4.85, "RPBE": 4.61, "PBEsol": 4.92}, "work_function_with_the_species_in_r²SCAN_eV": 3.38}, "lines": [{"line": "Zr 3d5/2", "atom": "Zr1", "which_is": "Zr in ZrCp(NMe2)3, bonded to 3 N and 5 C", "atoms_like_it_with_itself": 1, "bond_lengths_ang": {"N": [2.15, 2.15, 2.15], "C": [2.58, 2.58, 2.59, 2.59, 2.61]}, "height_over_the_clean_face's_outermost_heavy_atom_ang": 3.0, "binding_energy_eV": {"r²SCAN": 180.87, "RPBE": 180.72, "PBEsol": 180.6}, "shifts": [{"from": "free ZrCp(NMe2)3's Zr bonded to 3 N and 5 C", "eV": {"r²SCAN": 0.27, "RPBE": 0.08, "PBEsol": 0.33}, "initial-state_part_in_r²SCAN_eV": 2.54, "final-state_part_in_r²SCAN_eV": -2.27}], "in_r²SCAN": {"bader_charge_without_and_with_the_hole_e": [2.21, 1.92], "species'_gain_of_bader_electrons_with_the_hole": 0.93, "correction_for_the_hole's_images_already_included_eV": -0.01}}, {"line": "N 1s", "atom": "N2", "which_is": "N in ZrCp(NMe2)3, bonded to 2 C and Zr, and to Cu of the surface", "atoms_like_it_with_itself": 3, "bond_lengths_ang": {"C": [1.46, 1.46], "Zr": [2.15], "surface Cu": [2.22]}, "height_over_the_clean_face's_outermost_heavy_atom_ang": 2.5, "binding_energy_eV": {"r²SCAN": 398.44, "RPBE": 398.47, "PBEsol": 398.58}, "shifts": [{"from": "free ZrCp(NMe2)3's N bonded to 2 C and Zr (the mean of 3 such atoms, at 402.79 eV in r²SCAN, which lie from 402.59 to 402.92)", "eV": {"r²SCAN": 0.5, "RPBE": 0.34, "PBEsol": 0.51}, "initial-state_part_in_r²SCAN_eV": 2.66, "final-state_part_in_r²SCAN_eV": -2.16}], "in_r²SCAN": {"bader_charge_without_and_with_the_hole_e": [-1.25, -1.2], "species'_gain_of_bader_electrons_with_the_hole": 0.56, "correction_for_the_hole's_images_already_included_eV": -0.02}}, {"line": "C 1s", "atom": "C3", "which_is": "C in ZrCp(NMe2)3, bonded to 3 H and N", "atoms_like_it_with_itself": 6, "bond_lengths_ang": {"H": [1.09, 1.1, 1.1], "N": [1.46]}, "height_over_the_clean_face's_outermost_heavy_atom_ang": 2.8, "binding_energy_eV": {"r²SCAN": 285.53, "RPBE": 285.49, "PBEsol": 285.42}, "shifts": [{"from": "free ZrCp(NMe2)3's C bonded to 3 H and N", "eV": {"r²SCAN": -0.43, "RPBE": -0.63, "PBEsol": -0.46}, "initial-state_part_in_r²SCAN_eV": 1.79, "final-state_part_in_r²SCAN_eV": -2.22}], "in_r²SCAN": {"bader_charge_without_and_with_the_hole_e": [0.32, -0.79], "species'_gain_of_bader_electrons_with_the_hole": 0.49, "correction_for_the_hole's_images_already_included_eV": -0.02}}, {"line": "C 1s", "atom": "C4", "which_is": "C in ZrCp(NMe2)3, bonded to H, 2 C and Zr", "atoms_like_it_with_itself": 5, "bond_lengths_ang": {"H": [1.08], "C": [1.41, 1.42], "Zr": [2.58]}, "height_over_the_clean_face's_outermost_heavy_atom_ang": 5.3, "doubt": "The hole draws much of an electron from the slab, although it lies over 4 Å above the surface. That state may be weak in a spectrum, whose main line would then lie higher.", "binding_energy_eV": {"r²SCAN": 285.27, "RPBE": 285.21, "PBEsol": 285.24}, "shifts": [{"from": "free ZrCp(NMe2)3's C bonded to H, 2 C and Zr", "eV": {"r²SCAN": 0.29, "RPBE": 0.08, "PBEsol": 0.27}, "initial-state_part_in_r²SCAN_eV": 1.8, "final-state_part_in_r²SCAN_eV": -1.51}], "in_r²SCAN": {"bader_charge_without_and_with_the_hole_e": [-0.08, -1.28], "species'_gain_of_bader_electrons_with_the_hole": 0.71, "range_of_the_like_atoms'_initial-state_shifts_from_this_one_eV": [-0.06, 0.01], "correction_for_the_hole's_images_already_included_eV": -0.07}}, {"line": "Cu 2p3/2", "atom": "Cu5", "which_is": "surface Cu bonded to 9 Cu, and to N of the species", "atoms_like_it_with_itself": 3, "bond_lengths_ang": {"Cu": "2.55 to 2.75", "species N": [2.21]}, "height_over_the_clean_face's_outermost_heavy_atom_ang": 0.4, "binding_energy_eV": {"r²SCAN": 932.58, "RPBE": 932.58, "PBEsol": 932.58}, "shifts": [{"from": "the substrate's own line", "eV": {"r²SCAN": -0.22, "RPBE": -0.23, "PBEsol": -0.23}, "initial-state_part_in_r²SCAN_eV": -0.17, "final-state_part_in_r²SCAN_eV": -0.05}], "in_r²SCAN": {"bader_charge_without_and_with_the_hole_e": [0.07, 0.56], "correction_for_the_hole's_images_already_included_eV": 0.0}}], "agreement_of_the_functionals": {"shifts_whose_sign_they_agree_on": 3, "shifts_whose_sign_they_disagree_on": 0, "other_shifts_within_0.1_eV_of_zero_in_one_or_more": 2, "their_mean_span": "0.17 eV, or 49% of the shifts' mean size"}, "clean_face's_top_atoms'_binding_energies_in_r²SCAN_eV": ["Cu bonded to 9 Cu, 0.0 Å deep: 932.48", "Cu bonded to 12 Cu, 2.0 Å deep: 932.77"], "structure": {"about": "In Å, with z along the outward normal. The atoms with lines are numbered, and the rest of the species and the slab's nearest atoms follow.", "cell_ang": [[13.081, 0.0, 0.0], [-6.541, 11.329, 0.0], [0.0, 0.0, 22.0]], "atoms": ["Zr1 0.00 0.00 0.00", "N2 -2.08 -0.01 -0.52", "C3 -2.91 -1.18 -0.22", "C4 -1.04 -0.42 2.33", "Cu5 0.75 -1.31 -2.66", "C -0.76 0.96 2.29", "C 0.64 1.11 2.28", "C 1.23 -0.17 2.28", "C 0.19 -1.12 2.32", "H -1.48 1.77 2.30", "H 1.18 2.05 2.28", "H 2.29 -0.38 2.27", "H 0.30 -2.19 2.38", "H -2.02 -0.87 2.39", "C 0.45 3.08 -0.23", "N 1.05 1.79 -0.56", "C 2.48 1.87 -0.23", "H 0.57 3.34 0.83", "H 0.92 3.89 -0.82", "H -0.62 3.10 -0.48", "H 2.64 2.10 0.83", "H 2.97 2.67 -0.81", "H 3.00 0.94 -0.48", "C -2.87 1.17 -0.15", "H -3.25 -1.17 0.83", "H -3.82 -1.18 -0.84", "H -2.38 -2.11 -0.42", "H -3.79 1.22 -0.76", "H -3.18 1.12 0.90", "H -2.32 2.09 -0.33", "C 2.40 -1.97 -0.14", "N 1.00 -1.83 -0.52", "C 0.35 -3.11 -0.24", "H 2.96 -1.05 -0.31", "H 2.89 -2.75 -0.75", "H 2.50 -2.27 0.91", "H 0.80 -3.91 -0.85", "H 0.49 -3.41 0.81", "H -0.71 -3.09 -0.47", "Cu 0.76 1.29 -2.67", "Cu -1.50 0.00 -2.66", "Cu 0.74 -3.82 -3.08", "Cu -3.67 -1.28 -3.08", "Cu -5.80 -7.52 -3.08", "Cu -3.60 -8.79 -3.08", "Cu 2.87 -10.06 -3.07", "Cu 2.94 -2.55 -3.07", "Cu -1.46 -2.54 -3.06", "Cu 2.93 -0.01 -3.06", "Cu 0.01 0.00 -4.74", "Cu 0.02 -2.49 -5.02", "Cu 2.15 -1.26 -5.02", "Cu 5.08 -8.81 -3.06", "Cu -3.62 -6.29 -3.03", "Cu -5.83 -0.01 -3.02", "Cu 2.92 -5.06 -3.02", "Cu 0.73 -6.31 -3.02", "Cu -5.82 -2.53 -3.02", "Cu -5.81 -5.03 -3.02", "Cu -1.44 -7.55 -3.02", "Cu 0.72 -8.82 -3.02", "Cu 5.09 -6.30 -3.03", "Cu -1.45 -5.05 -3.03"]}, "run_times": ["the ground state of a slab in VASP, in PBEsol and then RPBE and then r²SCAN (146 atoms): 8,196 s on 16 vCPUs (AMD EPYC).", "a core hole of a slab in VASP, in PBEsol and then RPBE and then r²SCAN, 5 runs (146 atoms): 4,475 to 11,505 s each on 16 vCPUs (AMD EPYC, Intel Xeon)."]}